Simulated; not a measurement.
{"material": "amorphous SiO₂/largely crystalline HfO₂ with an oxide layer of 50% Gd and 50% Ti", "family": "dipole layers between amorphous silica and largely crystalline hafnia", "design": {"dopant": "Gd", "codopant": "Ti", "share": 50}, "added_cations_1e14_per_cm2": {"Gd": 3.63, "Ti": 3.63}, "method": "Learned potentials made this structure. NEP89 quenched the two films, and PET-MAD relaxed them, and then, with every mass set to 25 u, melted the middle of the stack at 5000 K, held it at 3200 K for 4.5 ps, cooled it to 1400 K in 9 ps and then to 100 K, and relaxed it. r²SCAN in VASP at 420 eV (PAW, Γ point, dipole correction) then relaxed it for up to 12 steps, towards 0.12 eV/Å. Atoms tagged 0 stayed where the potentials put them, and those tagged 2 moved as one body. A threshold shift is the vacuum step of a blank, which is the same stack with a layer of HfO₂, less this stack's. The learned potential is poor for open 4f shells, so it melted Y in place of Gd, and only the DFT relaxation tells the two apart. There Gd is trivalent, with its 4f electrons held in the core, so their levels are left out of the gap. Our DFT code has no PAW file of Eu, Gd or Yb with 4f in the core, so VASP calculated these cells. The undoped ones are our DFT code's.", "check_against_measurements": "This method missed its check: for six elements, differences between mean shifts were 0.32 V off, where 0.25 was allowed and predicting no change gives 0.44. That supports a large change's direction, and not its size. The other quantities are unchecked. Measured with Gd alone, in other stacks: about −0.35 V from a cap of unknown dose, though +0.11 V without the gate's silicon overlayer (Caraveo-Frescas et al., Applied Physics Letters, 2012). Measured with Ti alone, in other stacks: about +0.25 V for 1 nm of its oxide (Maeng et al., Applied Physics Letters 96, 082905, 2010).", "limits": "There is no silicon channel, gate metal or fixed charge, and the layer was put at the interface by hand. The potentials have no explicit long-range electrostatics. PET-MAD's energies favour large dipoles more than r²SCAN's do, so it probably exaggerates differences between layers. The slab's free faces can set its gap. The melt's height is fixed by an assumed volume for each oxide, which the added thickness mostly repeats.", "note": "This is one small glass. Its step scatters from glass to glass by 0.6 to 1.2 V, depending on the layer, so only the mean of many is a prediction. A state's shares are of its weight inside VASP's PAW spheres, and another division would give other shares.", "zero_of_the_shifts": "The blank only adds HfO₂ to HfO₂, which should shift nothing, yet its vacuum step lies 0.26 ± 0.05 V from that of the stack with no layer, for an unknown cause. So the zero of these shifts is unsure by about that much, and those from the blank were mostly more negative than the measured ones.", "threshold_shift_of_all_cells_V": {"mean": -0.309, "standard_error": 0.072, "cells": 126, "mean_from_the_stack_with_no_layer": -0.04}, "r2SCAN": {"vacuum_step_hafnia_less_silica_eV": -2.102, "slab_gap_eV": 3.074, "highest_filled_state_shares": {"Si": 0.0, "O": 0.95, "Hf": 0.01, "Ti": 0.01, "Gd": 0.03}, "lowest_empty_state_shares": {"Si": 0.0, "O": 0.07, "Hf": 0.06, "Ti": 0.87, "Gd": 0.0}, "threshold_shift_V": 0.25, "largest_force_left_eV_per_angstrom": 0.116, "dopants": {"Gd": {"effective_coordination_number": 5.54, "oxygen_bond_angstrom": 2.302, "share_of_its_oxygens_on_Si": 0.19, "share_of_its_oxygens_on_Hf": 0.71}, "Ti": {"effective_coordination_number": 4.39, "oxygen_bond_angstrom": 1.88, "share_of_its_oxygens_on_Si": 0.28, "share_of_its_oxygens_on_Hf": 0.61}}, "Si_O_Si_bridges": 44, "oxygens_on_one_Si": 8, "O_O_bonds": 0}, "structure_from_the_learned_potentials": {"cell_angstrom": [10.5, 10.5, 29.0], "elements": "Si Si Si O O O O O Si O O O O O O O O O Si O Si O O O Si O O O O O Si O Si O O Si Si O Si Si Si O O O Si O O O Si O O Si O Si Si O O O O O O O O Si O O O Si Si O Si Si Hf O O Hf Hf O Hf O O O O O O Hf O Hf O Hf Hf O O Hf Hf O O O O Hf O O Hf O O O O Hf Hf Hf O Hf O O O O O Hf O O O O O Hf O Hf Hf O Hf O O O Hf O Hf O O O O O Hf O O O O O Ti O O O O O Ti Gd O Gd Gd Ti Gd O Ti O O O O O", "tags": "1010001100100101101101001010101101011000111101100110110100011001010110001221222122211212222212121222111211211122111121211121212211112222212111211111111111111111111111", "positions_angstrom": [[5.836, 9.208, 10.784], [5.356, 6.507, 5.869], [5.523, 1.514, 9.239], [4.18, 5.397, 5.708], [1.628, 4.806, 5.636], [1.114, 8.47, 7.803], [4.666, 2.189, 10.456], [3.24, 3.656, 12.026], [8.049, 5.33, 6.08], [6.78, 2.412, 8.533], [2.4, 3.505, 16.379], [6.089, 2.103, 6.017], [2.906, 4.525, 7.932], [4.045, 0.882, 15.056], [0.042, 10.028, 6.004], [8.279, 3.345, 12.046], [5.639, 4.838, 12.426], [6.75, 5.894, 5.275], [2.926, 5.594, 9.159], [7.022, 9.063, 11.928], [1.043, 8.726, 6.21], [5.744, 8.036, 9.649], [2.514, 9.02, 5.651], [9.442, 9.755, 8.337], [0.68, 1.974, 9.475], [4.476, 9.098, 7.555], [4.387, 8.959, 11.514], [7.927, 3.803, 6.589], [2.087, 1.623, 10.286], [8.487, 1.21, 6.786], [0.372, 4.736, 10.344], [10.308, 1.916, 13.089], [0.017, 8.71, 8.96], [0.383, 4.439, 11.93], [3.513, 2.834, 5.995], [3.154, 0.175, 13.95], [9.226, 2.01, 11.921], [0.571, 7.324, 5.55], [4.574, 1.642, 6.368], [4.758, 7.742, 8.389], [3.27, 2.137, 11.321], [9.903, 1.732, 10.446], [5.985, 0.099, 9.932], [8.008, 10.129, 14.39], [0.358, 5.767, 5.989], [0.835, 3.555, 9.351], [0.605, 9.158, 10.376], [5.62, 6.753, 7.451], [9.351, 6.058, 8.515], [1.546, 5.829, 9.986], [9.352, 5.059, 9.784], [4.083, 9.208, 5.974], [4.108, 5.239, 10.217], [3.444, 8.156, 12.567], [9.804, 0.37, 7.208], [9.578, 7.457, 9.244], [4.896, 7.964, 5.25], [0.142, 5.61, 7.61], [4.504, 1.344, 7.973], [8.113, 0.832, 12.04], [3.631, 6.526, 12.493], [0.369, 1.413, 7.913], [4.37, 0.25, 5.55], [4.161, 5.056, 11.834], [9.456, 5.36, 5.254], [1.874, 8.574, 12.456], [3.315, 7.041, 8.555], [0.371, 8.49, 11.841], [8.192, 9.912, 12.772], [8.207, 6.273, 7.401], [3.06, 4.377, 6.309], [7.349, 2.369, 6.997], [6.243, 7.328, 17.986], [9.859, 5.147, 23.694], [6.363, 7.954, 23.75], [8.411, 10.143, 19.712], [1.113, 9.105, 23.319], [9.861, 10.397, 23.695], [8.11, 3.855, 23.323], [4.394, 0.988, 17.964], [1.111, 7.636, 21.928], [1.11, 5.111, 21.736], [2.86, 5.148, 23.69], [6.358, 3.562, 19.861], [0.1, 4.321, 14.914], [2.861, 1.272, 22.22], [9.483, 9.281, 16.71], [8.113, 9.104, 23.323], [6.358, 2.705, 23.75], [6.36, 1.268, 22.225], [1.11, 3.856, 23.318], [8.109, 2.384, 21.937], [1.285, 1.53, 18.084], [2.862, 6.522, 22.22], [7.986, 4.787, 19.612], [4.619, 10.361, 21.737], [4.531, 6.193, 18.108], [2.862, 7.958, 23.745], [4.616, 5.112, 21.738], [4.611, 3.855, 23.32], [2.631, 3.816, 19.215], [2.895, 6.196, 20.103], [1.272, 10.332, 19.427], [8.112, 7.634, 21.934], [7.99, 3.423, 17.87], [1.113, 6.553, 14.37], [8.11, 5.108, 21.74], [2.892, 7.57, 18.429], [9.56, 7.512, 18.203], [1.282, 5.486, 16.221], [4.614, 7.636, 21.932], [9.859, 1.269, 22.223], [2.809, 9.018, 19.947], [9.775, 3.678, 19.906], [10.126, 9.035, 19.517], [8.376, 0.919, 18.219], [8.11, 10.359, 21.74], [6.352, 2.094, 18.233], [6.36, 5.146, 23.697], [2.88, 1.072, 20.117], [1.063, 6.56, 18.379], [9.636, 1.675, 16.146], [1.109, 10.361, 21.736], [9.89, 2.36, 18.308], [9.864, 7.957, 23.746], [4.395, 10.316, 19.662], [4.615, 9.105, 23.321], [1.109, 2.384, 21.929], [0.911, 4.979, 19.61], [7.967, 6.066, 17.889], [6.295, 8.071, 16.248], [9.652, 6.27, 19.992], [6.362, 6.519, 22.224], [4.612, 2.386, 21.931], [9.86, 6.52, 22.222], [6.362, 10.395, 23.699], [2.862, 10.398, 23.689], [6.347, 0.722, 19.896], [2.859, 2.708, 23.744], [7.706, 8.504, 18.838], [4.604, 4.821, 19.576], [10.016, 1.034, 20.066], [9.861, 2.707, 23.748], [4.772, 8.817, 18.306], [0.167, 4.245, 17.642], [1.712, 9.219, 17.698], [10.423, 5.666, 13.267], [2.546, 7.102, 16.422], [9.722, 9.312, 12.655], [7.178, 3.766, 14.774], [1.64, 0.045, 14.583], [4.782, 3.425, 17.96], [3.017, 2.622, 17.823], [0.83, 2.194, 14.85], [8.601, 5.67, 13.746], [1.012, 8.611, 15.618], [5.096, 9.913, 16.205], [8.471, 0.215, 16.115], [8.652, 4.774, 16.016], [6.698, 0.806, 16.553], [7.311, 4.402, 13.154], [10.075, 6.696, 16.393], [10.378, 6.974, 11.964], [3.758, 9.072, 13.951], [3.206, 1.037, 12.55], [6.332, 6.161, 20.032]]}, "structure_after_r2SCAN": {"cell_angstrom": [10.5, 10.5, 29.0], "elements": "Si Si Si O O O O O Si O O O O O O O O O Si O Si O O O Si O O O O O Si O Si O O Si Si O Si Si Si O O O Si O O O Si O O Si O Si Si O O O O O O O O Si O O O Si Si O Si Si Hf O O Hf Hf O Hf O O O O O O Hf O Hf O Hf Hf O O Hf Hf O O O O Hf O O Hf O O O O Hf Hf Hf O Hf O O O O O Hf O O O O O Hf O Hf Hf O Hf O O O Hf O Hf O O O O O Hf O O O O O Ti O O O O O Ti Gd O Gd Gd Ti Gd O Ti O O O O O", "tags": "1010001100100101101101001010101101011000111101100110110100011001010110001221222122211212222212121222111211211122111121211121212211112222212111211111111111111111111111", "positions_angstrom": [[5.772, 9.179, 10.734], [5.356, 6.507, 5.869], [5.53, 1.512, 9.226], [4.18, 5.397, 5.708], [1.628, 4.806, 5.636], [1.114, 8.47, 7.803], [4.689, 2.202, 10.448], [3.199, 3.636, 11.989], [8.049, 5.33, 6.08], [6.78, 2.412, 8.533], [2.37, 3.388, 16.104], [6.089, 2.103, 6.017], [2.906, 4.525, 7.932], [3.79, 0.835, 15.077], [0.042, 10.028, 6.004], [8.196, 3.166, 11.826], [5.594, 4.778, 12.366], [6.75, 5.894, 5.275], [2.923, 5.594, 9.139], [6.931, 8.934, 11.865], [1.043, 8.726, 6.21], [5.74, 7.991, 9.64], [2.514, 9.02, 5.651], [9.442, 9.755, 8.337], [0.708, 1.963, 9.427], [4.476, 9.098, 7.555], [4.289, 8.94, 11.416], [7.927, 3.803, 6.589], [2.108, 1.619, 10.235], [8.487, 1.21, 6.786], [0.37, 4.7, 10.268], [10.209, 1.776, 12.978], [0.017, 8.71, 8.96], [0.373, 4.268, 11.822], [3.513, 2.834, 5.995], [3.063, 0.128, 13.849], [9.176, 1.861, 11.771], [0.571, 7.324, 5.55], [4.574, 1.642, 6.368], [4.758, 7.742, 8.389], [3.275, 2.132, 11.268], [9.92, 1.653, 10.341], [5.94, 0.077, 9.911], [7.829, 9.99, 14.222], [0.358, 5.767, 5.989], [0.838, 3.538, 9.27], [0.6, 9.122, 10.393], [5.62, 6.753, 7.451], [9.351, 6.058, 8.515], [1.544, 5.806, 9.973], [9.342, 5.035, 9.759], [4.083, 9.208, 5.974], [4.104, 5.218, 10.184], [3.41, 8.098, 12.49], [9.804, 0.37, 7.208], [9.576, 7.456, 9.243], [4.896, 7.964, 5.25], [0.142, 5.61, 7.61], [4.504, 1.344, 7.973], [8.129, 0.625, 11.836], [3.635, 6.488, 12.455], [0.369, 1.413, 7.913], [4.37, 0.25, 5.55], [4.125, 5.02, 11.789], [9.456, 5.36, 5.254], [1.813, 8.42, 12.47], [3.315, 7.041, 8.555], [0.326, 8.35, 11.795], [8.135, 9.751, 12.647], [8.207, 6.273, 7.401], [3.06, 4.377, 6.309], [7.349, 2.369, 6.997], [6.192, 7.037, 17.653], [9.805, 4.798, 23.353], [6.308, 7.605, 23.408], [8.359, 9.839, 19.383], [1.059, 8.756, 22.978], [9.807, 10.048, 23.354], [8.056, 3.505, 22.982], [4.379, 0.728, 17.732], [1.057, 7.286, 21.587], [1.055, 4.762, 21.395], [2.806, 4.798, 23.349], [6.284, 3.274, 19.572], [0.074, 4.161, 14.678], [2.807, 0.922, 21.879], [9.429, 9.112, 16.427], [8.059, 8.755, 22.982], [6.304, 2.355, 23.409], [6.306, 0.919, 21.884], [1.056, 3.506, 22.977], [8.054, 2.034, 21.596], [1.238, 1.284, 17.745], [2.808, 6.172, 21.879], [7.926, 4.482, 19.309], [4.565, 10.011, 21.396], [4.488, 5.914, 17.799], [2.808, 7.608, 23.404], [4.562, 4.762, 21.397], [4.557, 3.506, 22.979], [2.602, 3.517, 18.898], [2.856, 5.884, 19.78], [1.223, 10.04, 19.092], [8.057, 7.285, 21.593], [7.941, 3.137, 17.649], [1.073, 6.368, 14.163], [8.056, 4.759, 21.399], [2.865, 7.289, 18.123], [9.494, 7.208, 17.942], [1.252, 5.308, 15.968], [4.559, 7.286, 21.591], [9.805, 0.92, 21.882], [2.754, 8.718, 19.62], [9.738, 3.386, 19.626], [10.073, 8.748, 19.18], [8.305, 0.66, 17.943], [8.056, 10.01, 21.399], [6.284, 1.816, 17.983], [6.306, 4.796, 23.356], [2.81, 0.744, 19.805], [1.052, 6.263, 18.064], [9.532, 1.562, 15.928], [1.055, 10.011, 21.395], [9.839, 2.085, 18.044], [9.81, 7.607, 23.405], [4.342, 10.014, 19.352], [4.56, 8.756, 22.98], [1.055, 2.035, 21.588], [0.876, 4.666, 19.278], [7.905, 5.779, 17.612], [6.212, 7.764, 15.923], [9.618, 5.961, 19.667], [6.308, 6.169, 21.883], [4.557, 2.036, 21.59], [9.806, 6.171, 21.881], [6.307, 10.046, 23.358], [2.808, 10.048, 23.348], [6.302, 0.413, 19.612], [2.805, 2.358, 23.403], [7.652, 8.221, 18.504], [4.548, 4.533, 19.25], [9.969, 0.718, 19.74], [9.807, 2.357, 23.406], [4.751, 8.528, 18.014], [0.114, 3.977, 17.374], [1.684, 8.974, 17.394], [10.333, 5.477, 13.11], [2.536, 6.89, 16.135], [9.657, 9.108, 12.655], [7.099, 3.465, 14.555], [1.524, -0.115, 14.328], [4.754, 3.166, 17.633], [3.006, 2.362, 17.46], [0.812, 2.033, 14.71], [8.509, 5.455, 13.592], [0.914, 8.416, 15.316], [5.033, 9.656, 15.915], [8.405, 0.053, 15.905], [8.61, 4.463, 15.789], [6.605, 0.592, 16.31], [7.241, 4.199, 12.973], [10.011, 6.484, 16.148], [10.331, 6.83, 11.825], [3.757, 9.053, 13.851], [3.211, 1.019, 12.49], [6.278, 5.856, 19.717]]}, "run_times": ["melt and quench of 2 cells with the learned potential PET-MAD, 64 runs (166 atoms): 3,699 to 5,642 s each on 4 vCPUs (AMD EPYC).", "r²SCAN relaxation in VASP, 128 runs (166 atoms): 1,316 to 18,866 s each on 16 vCPUs (AMD EPYC, Intel Xeon).", "HSE06 single point in VASP, 4 runs (166 atoms): 1,279 to 2,992 s each on 16 vCPUs (AMD EPYC, Intel Xeon)."]}